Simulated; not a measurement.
{"formula": "Ca8Ag2In", "space_group": "Cm", "property": "plasma frequency and Fermi velocity", "method": {"name": "r²SCAN", "program": "The DFT code and BoltzTraP2 26.3.1", "known_error": "In our tests on 28 metals, its plasma frequencies missed the measured ones by 13% in the median and were mostly too high, most of all in the magnets Fe and FeSn, at 1.7 and 2.6 times the measured."}, "notes": ["BoltzTraP2 interpolated the bands from 3740 irreducible k-points. The sums over the Fermi surface are at 300 K, without spin–orbit coupling. The plasma frequency is Drude's, unscreened. All electrons are taken to have one mean free path λ, which isn't calculated. Correlations that make electrons heavier are left out."], "values": {"plasma_frequency_eV": 2.3, "rms_fermi_velocity_1e5_m_per_s": 2.82, "resistivity_times_mean_free_path_1e-16_ohm_m2": 28.4, "lowest_plasma_frequency_eV": 1.97, "highest_plasma_frequency_eV": 2.53, "resistivity_times_mean_free_path_along_best_axis_1e-16_ohm_m2": 24.3, "resistivity_times_mean_free_path_along_worst_axis_1e-16_ohm_m2": 37.9}, "structure": {"cell": {"a": 19.027, "b": 5.329, "c": 7.467, "beta": 107.08}, "sites": [["Ca", "2a", 0, 0, 0], ["Ca", "2a", 0.0577, 0, 0.5784], ["Ca", "2a", 0.2336, 0, 0.0762], ["Ca", "2a", 0.3681, 0, 0.812], ["Ca", "2a", 0.4345, 0, 0.3306], ["Ca", "2a", 0.6252, 0, 0.2268], ["Ca", "2a", 0.6968, 0, 0.7416], ["Ca", "2a", 0.8235, 0, 0.4552], ["Ag", "2a", 0.5322, 0, 0.7872], ["Ag", "2a", 0.8469, 0, 0.0659], ["In", "2a", 0.2136, 0, 0.4851]], "relaxed_in": "r²SCAN", "starting_structure": "a calculated one from the Alexandria database"}, "ground_state": {"method": "r²SCAN", "program": "dft", "energy_above_hull_meV_per_atom": 45, "magnetic_order": "none"}, "notes_on_the_results": {"notes": ["The plasma frequency is 2.53 eV along b, 2.36 at 9° from [10−1] and 1.97 at 27° from the normal to the ab plane, with a root mean square of 2.30. On their own k-mesh, these sums have 0.83 states per eV and atom at the Fermi level.", "The resistivity times λ is 24.3 × 10⁻¹⁶ Ω m² along b, 26.4 at 4° from [10−1] and 37.9 at 23° from the normal to the ab plane, with a harmonic mean of 28.4."]}, "run_times": {"this_property": ["r²SCAN single point with band energies, 11 runs (11 atoms, 144 k-points): from 20 s (bands at 58 k-points) to 93 s (bands at 1,247 k-points) on 16 vCPUs (AMD EPYC), summing to 10 min.", "BoltzTraP2, band interpolation and Boltzmann transport, 4 runs (11 atoms, 8 bands): from 2 s (58 irreducible k-points) to 8 s (1,234 irreducible k-points) on 4 vCPUs (AMD EPYC), summing to 15 s.", "BoltzTraP2, band interpolation and Boltzmann transport (11 atoms, 8 bands, 3,740 irreducible k-points): 38 s on 32 vCPUs (AMD EPYC).", "Together these used 3.1 vCPU-hours."]}}